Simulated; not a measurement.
{"formula": "HfCo4Zn", "space_group": "F-43m", "property": "plasma frequency and Fermi velocity", "method": {"name": "r²SCAN", "program": "The DFT code and BoltzTraP2 26.3.1", "known_error": "In our tests on 28 metals, its plasma frequencies missed the measured ones by 13% in the median and were mostly too high, most of all in the magnets Fe and FeSn, at 1.7 and 2.6 times the measured."}, "notes": ["BoltzTraP2 interpolated the bands from 220 irreducible k-points. The sums over the Fermi surface are at 300 K, without spin–orbit coupling. The plasma frequency is Drude's, unscreened. All electrons are taken to have one mean free path λ, which isn't calculated. Correlations that make electrons heavier are left out.", "These are the figures of the magnetic order that is given, and can change much with that order.", "The remaining notes are on the crystal's structure and ground state.", "r²SCAN puts the magnetic metals Cr, Fe and Co too low in energy beside many of their compounds, so one that has been made can seem unstable, most of all where that element is among its competing phases.", "r²SCAN can give a metal moments that are too large, or that the real one lacks, and can choose the wrong order."], "structure": {"cell": {"a": 6.747}, "sites": [["Hf", "4a", 0, 0, 0], ["Co", "16e", 0.6253, 0.6253, 0.6253], ["Zn", "4c", 0.25, 0.25, 0.25]], "relaxed_in": "r²SCAN", "starting_structure": "a calculated one from the Open Quantum Materials Database"}, "values": {"plasma_frequency_eV": 3.86, "rms_fermi_velocity_1e5_m_per_s": 2.54, "resistivity_times_mean_free_path_1e-16_ohm_m2": 9.56, "spin_polarisation_of_current_percent": 12}, "ground_state": {"method": "r²SCAN", "program": "dft", "energy_above_hull_meV_per_atom": 9, "magnetic_order": "ferromagnetic"}, "notes_on_the_results": {"notes": ["The mean plasma frequency is 2.88 eV for the majority spin and 2.57 eV for the minority spin, which add in squares. In these sums the two spins have 0.20 and 0.93 states per eV and atom, with root-mean-square velocities of 4.55 and 1.86 × 10⁵ m/s. With one relaxation time, the current's spin polarisation is 12%, in favour of the majority spin."]}, "run_times": {"this_property": ["r²SCAN single point with band energies, 2 runs (6 atoms, 11×11×11 k-mesh, spin-polarised): 24 s (bands at 45 k-points) and 31 s (bands at 104 k-points) on 4 vCPUs (AMD EPYC).", "r²SCAN single point with band energies, 3 runs (6 atoms, 11×11×11 k-mesh, spin-polarised): from 14 s (bands at 220 k-points) to 23 s (bands at 320 k-points) on 16 vCPUs (AMD EPYC), summing to 55 s.", "BoltzTraP2, band interpolation and Boltzmann transport, 3 runs (6 atoms, 12 bands): from 7 s (45 irreducible k-points) to 11 s (220 irreducible k-points) on 4 vCPUs (AMD EPYC), summing to 27 s.", "Together these used 20 vCPU-minutes."]}}